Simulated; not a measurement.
{"material": "amorphous Ga₂Hf₂O₇ on Si₃Ge", "family": "amorphous insulators on silicon, germanium and other cubic channels", "design": {"channel": "Si3Ge", "host": "Hf", "guest": "Ga", "share": 0.5, "nitrogen": 0}, "what": "one cell of amorphous Ga₂Hf₂O₇", "formula": "Ga20Hf20O70", "method": "Quenched from the melt with the learned potential PET-MAD, which also gave the vibrations, and relaxed with its cell in r²SCAN (our DFT code). The gap with vibrations is from one snapshot, so its difference from the gap at rest is noisy. A gap is at Γ. It passes over one filled level for every 20 anions, and up to as many empty ones that are spread over fewer than ten atoms. The optical permittivity is from r²SCAN in VASP.", "check_against_measurements": {"summary": "This method failed its check, against internal photoemission from one group on 12 channels and photoemission from seven groups on silicon. Between channels, a change in the insulator's conduction edge over the channel's valence edge was 0.68 eV off (root mean square), where 0.5 was allowed and predicting no change gives 0.70. A change of insulator was 0.69 eV off for electrons, against 0.64, and 0.87 for holes, against 0.92. Without silica, both were about twice as far off as predicting no change. Against internal photoemission, the conduction edges of insulators other than silica lay 0.5 eV too low on silicon, on average, and 0.5 eV too high on germanium. Barriers for holes were 0.7 eV too high on average, and Al₂O₃'s and HfO₂'s on silicon 0.9 to 2.3 eV too high. Nine of the alloy channels weren't compared, SiGe among them. The channel's gap, which the barrier for electrons subtracts, is unchecked, as are the density, the permittivity and the bonds.", "properties": {}}, "caveats": ["By our own rule, a cell is partly crystallised if its cations' strongest Bragg peak is over half a perfect crystal's. Glassy ones have 0.15 to 0.4 of it, and some lie between.", "The hybrid's gaps of these glasses can miss those of real films by about 2 eV either way. Silica's is 9.9 eV against a measured 8.9 (Afanas'ev and Stesmans, 2000)."], "quench_ps": 13.8, "partly_crystallised": false, "density_g_cm3": 7.092, "optical_permittivity_zz": 3.745, "gap_ev": {"r2scan": 3.875, "hse06": 4.985, "dielectric_dependent_pbe0": 5.899, "dielectric_dependent_pbe0_with_vibrations": 5.667}, "cations": {"Ga": {"anions_around": 4.7, "median_bond_angstrom": 1.901}, "Hf": {"anions_around": 6.3, "median_bond_angstrom": 2.103}}, "largest_force_left_ev_angstrom": 0.026, "structure_from_learned_potential": {"lattice_angstrom": [[11.31, 0.0, 0.0], [0.0, 11.31, 0.0], [0.0, 0.0, 11.31]], "sites_fractional": [["O", 0.3613, 0.0006, 0.5853], ["Hf", 0.729, 0.8994, 0.0577], ["O", 0.2844, 0.7538, 0.1926], ["O", 0.611, 0.4196, 0.4451], ["O", 0.9375, 0.8922, 0.1027], ["Hf", 0.3904, 0.197, 0.2512], ["Hf", 0.7047, 0.2049, 0.7034], ["Hf", 0.998, 0.0719, 0.6869], ["Hf", 0.5238, 0.9977, 0.4932], ["O", 0.2371, 0.5088, 0.0645], ["Ga", 0.9424, 0.7273, 0.1445], ["O", 0.9241, 0.7975, 0.4553], ["O", 0.3094, 0.5709, 0.3467], ["O", 0.4936, 0.3996, 0.9514], ["O", 0.7769, 0.9983, 0.202], ["O", 0.5363, 0.0958, 0.3252], ["Ga", 0.589, 0.4385, 0.8142], ["O", 0.2491, 0.875, 0.7845], ["O", 0.3298, 0.2425, 0.6024], ["O", 0.6289, 0.0799, 0.8036], ["Ga", 0.063, 0.8782, 0.4386], ["Ga", 0.4775, 0.6098, 0.6161], ["Ga", 0.9768, 0.9865, 0.9641], ["O", 0.0214, 0.9452, 0.813], ["O", 0.9066, 0.0347, 0.4024], ["O", 0.7918, 0.313, 0.5717], ["O", 0.0464, 0.1345, 0.2209], ["Ga", 0.9388, 0.0072, 0.2394], ["O", 0.5896, 0.9131, 0.6288], ["O", 0.6805, 0.9005, 0.4221], ["Hf", 0.7033, 0.9086, 0.7607], ["Ga", 0.5986, 0.7593, 0.4286], ["O", 0.5333, 0.2535, 0.1539], ["O", 0.0816, 0.9223, 0.285], ["O", 0.8856, 0.6007, 0.5478], ["Hf", 0.1079, 0.2104, 0.0672], ["O", 0.493, 0.5707, 0.7727], ["Ga", 0.6217, 0.3497, 0.0494], ["O", 0.5685, 0.3319, 0.6941], ["O", 0.3971, 0.9308, 0.0259], ["Ga", 0.818, 0.9335, 0.4971], ["O", 0.2657, 0.2408, 0.1374], ["O", 0.5838, 0.8782, 0.9035], ["O", 0.2413, 0.1572, 0.3916], ["Hf", 0.7455, 0.482, 0.5456], ["Ga", 0.1765, 0.0537, 0.2856], ["Ga", 0.227, 0.6822, 0.0523], ["Ga", 0.205, 0.6855, 0.3252], ["O", 0.7613, 0.2557, 0.0978], ["O", 0.851, 0.4753, 0.3713], ["O", 0.0463, 0.6652, 0.2918], ["Hf", 0.464, 0.5037, 0.3459], ["O", 0.5841, 0.8014, 0.1355], ["Ga", 0.398, 0.5022, 0.0365], ["Hf", 0.7946, 0.6138, 0.8679], ["O", 0.9894, 0.3634, 0.1249], ["O", 0.4178, 0.4842, 0.5391], ["O", 0.3285, 0.0189, 0.2341], ["O", 0.6986, 0.3217, 0.889], ["O", 0.0946, 0.9746, 0.5641], ["O", 0.8775, 0.1937, 0.7843], ["O", 0.9385, 0.137, 0.0142], ["O", 0.1626, 0.1377, 0.7037], ["Hf", 0.101, 0.759, 0.8254], ["Ga", 0.3263, 0.1122, 0.7073], ["O", 0.4947, 0.514, 0.1664], ["O", 0.9292, 0.6999, 0.7966], ["O", 0.6228, 0.647, 0.5462], ["O", 0.6109, 0.0449, 0.0638], ["O", 0.3745, 0.079, 0.8562], ["Hf", 0.8473, 0.371, 0.2274], ["O", 0.0174, 0.2115, 0.5438], ["Ga", 0.1789, 0.1931, 0.5366], ["Hf", 0.2609, 0.8477, 0.6084], ["O", 0.5795, 0.1571, 0.5574], ["O", 0.6846, 0.7321, 0.7855], ["Hf", 0.875, 0.2846, 0.9376], ["O", 0.3847, 0.6632, 0.9839], ["O", 0.8132, 0.0835, 0.5997], ["O", 0.4668, 0.8549, 0.3772], ["O", 0.8973, 0.4732, 0.9255], ["Hf", 0.6628, 0.6333, 0.155], ["O", 0.0451, 0.6435, 0.0561], ["O", 0.0711, 0.3133, 0.9219], ["Ga", 0.263, 0.9555, 0.9342], ["O", 0.2083, 0.7998, 0.4401], ["Hf", 0.4828, 0.3155, 0.5377], ["O", 0.7946, 0.7188, 0.0344], ["O", 0.4145, 0.3278, 0.3638], ["O", 0.1716, 0.8177, 0.9819], ["O", 0.626, 0.5981, 0.9675], ["O", 0.8471, 0.8726, 0.6504], ["Hf", 0.5227, 0.7086, 0.8821], ["Ga", 0.5146, 0.0282, 0.9292], ["Hf", 0.0759, 0.4869, 0.9703], ["Ga", 0.9115, 0.6343, 0.3821], ["O", 0.1491, 0.5917, 0.8517], ["Ga", 0.9342, 0.7338, 0.6278], ["O", 0.389, 0.7398, 0.6261], ["O", 0.5877, 0.641, 0.3182], ["O", 0.1445, 0.0509, 0.9944], ["O", 0.1002, 0.7517, 0.6461], ["O", 0.8185, 0.6864, 0.2501], ["Hf", 0.6686, 0.1394, 0.2124], ["Ga", 0.8677, 0.193, 0.4738], ["O", 0.7305, 0.5055, 0.7333], ["O", 0.8098, 0.948, 0.9114], ["Hf", 0.4182, 0.8685, 0.1954], ["O", 0.7216, 0.4631, 0.1395], ["O", 0.7949, 0.2291, 0.3254]]}, "structure_after_r2scan": {"lattice_angstrom": [[11.054, 0.045, 0.206], [0.045, 11.45, -0.122], [0.206, -0.122, 11.26]], "sites_fractional": [["O", 0.3602, 0.0028, 0.5862], ["Hf", 0.7314, 0.8988, 0.0555], ["O", 0.2808, 0.754, 0.1933], ["O", 0.6112, 0.4174, 0.4446], ["O", 0.938, 0.8908, 0.1028], ["Hf", 0.3862, 0.2038, 0.2571], ["Hf", 0.7, 0.2153, 0.7135], ["Hf", 0.9922, 0.0585, 0.687], ["Hf", 0.5275, 0.007, 0.4962], ["O", 0.2278, 0.5076, 0.0721], ["Ga", 0.9386, 0.7273, 0.1422], ["O", 0.9245, 0.7974, 0.4544], ["O", 0.2913, 0.5562, 0.3494], ["O", 0.4902, 0.4022, 0.954], ["O", 0.7723, 0.0007, 0.2018], ["O", 0.5355, 0.1127, 0.3379], ["Ga", 0.5812, 0.4574, 0.8202], ["O", 0.2743, 0.8446, 0.7743], ["O", 0.3258, 0.2418, 0.6063], ["O", 0.6299, 0.087, 0.8147], ["Ga", 0.0649, 0.8797, 0.4309], ["Ga", 0.4843, 0.6162, 0.6244], ["Ga", 0.9873, 0.9843, 0.9638], ["O", 0.0394, 0.9397, 0.8115], ["O", 0.9012, 0.0296, 0.4031], ["O", 0.7893, 0.3129, 0.5745], ["O", 0.0435, 0.1353, 0.2193], ["Ga", 0.9372, 0.007, 0.2382], ["O", 0.5895, 0.9244, 0.6383], ["O", 0.6728, 0.892, 0.4307], ["Hf", 0.708, 0.9157, 0.7617], ["Ga", 0.568, 0.7616, 0.4452], ["O", 0.5315, 0.2576, 0.1556], ["O", 0.0852, 0.9254, 0.279], ["O", 0.8921, 0.6015, 0.5464], ["Hf", 0.1124, 0.2091, 0.0637], ["O", 0.4878, 0.5978, 0.7831], ["Ga", 0.6204, 0.3526, 0.0491], ["O", 0.5608, 0.3449, 0.7026], ["O", 0.4003, 0.8996, 0.0055], ["Ga", 0.8131, 0.9291, 0.4999], ["O", 0.2644, 0.2483, 0.1424], ["O", 0.5999, 0.8896, 0.9112], ["O", 0.2428, 0.1506, 0.3906], ["Hf", 0.7469, 0.4842, 0.5438], ["Ga", 0.1779, 0.0565, 0.2757], ["Ga", 0.2197, 0.6821, 0.0551], ["Ga", 0.2008, 0.6782, 0.3203], ["O", 0.7605, 0.256, 0.0972], ["O", 0.8488, 0.4783, 0.3698], ["O", 0.0407, 0.6666, 0.2816], ["Hf", 0.4551, 0.5047, 0.3553], ["O", 0.5757, 0.7887, 0.1155], ["Ga", 0.3922, 0.5003, 0.0477], ["Hf", 0.7968, 0.6147, 0.8665], ["O", 0.9897, 0.3601, 0.1207], ["O", 0.4166, 0.4917, 0.5508], ["O", 0.3323, 0.0268, 0.2114], ["O", 0.7012, 0.323, 0.8871], ["O", 0.1054, 0.9676, 0.5599], ["O", 0.8803, 0.1905, 0.7828], ["O", 0.9439, 0.1373, 0.0086], ["O", 0.1575, 0.1302, 0.7061], ["Hf", 0.1123, 0.7434, 0.8193], ["Ga", 0.3242, 0.1149, 0.7115], ["O", 0.4932, 0.5083, 0.1735], ["O", 0.9361, 0.6973, 0.7908], ["O", 0.6343, 0.6401, 0.5447], ["O", 0.5937, 0.0383, 0.08], ["O", 0.3713, 0.0705, 0.8567], ["Hf", 0.8458, 0.3688, 0.2281], ["O", 0.0142, 0.1969, 0.5451], ["Ga", 0.1786, 0.1852, 0.5404], ["Hf", 0.268, 0.8465, 0.5942], ["O", 0.5749, 0.1637, 0.5703], ["O", 0.69, 0.74, 0.7935], ["Hf", 0.8794, 0.2835, 0.9353], ["O", 0.3813, 0.6547, 0.9948], ["O", 0.8034, 0.0805, 0.6045], ["O", 0.4622, 0.8794, 0.3638], ["O", 0.9009, 0.4712, 0.9195], ["Hf", 0.6575, 0.6303, 0.1612], ["O", 0.042, 0.6429, 0.0451], ["O", 0.0826, 0.3094, 0.9185], ["Ga", 0.2648, 0.9417, 0.9233], ["O", 0.209, 0.7952, 0.431], ["Hf", 0.4815, 0.3211, 0.5439], ["O", 0.7952, 0.72, 0.0356], ["O", 0.4058, 0.3326, 0.3743], ["O", 0.1684, 0.8126, 0.9755], ["O", 0.6274, 0.5944, 0.9688], ["O", 0.8649, 0.8821, 0.6541], ["Hf", 0.5236, 0.7266, 0.9112], ["Ga", 0.5141, 0.0315, 0.9341], ["Hf", 0.0806, 0.4818, 0.9633], ["Ga", 0.9056, 0.6372, 0.3803], ["O", 0.1601, 0.5795, 0.8422], ["Ga", 0.9428, 0.7344, 0.6244], ["O", 0.4208, 0.7491, 0.5585], ["O", 0.5644, 0.6524, 0.322], ["O", 0.1534, 0.0447, 0.998], ["O", 0.1124, 0.7462, 0.6388], ["O", 0.8098, 0.6864, 0.2525], ["Hf", 0.6666, 0.1438, 0.2143], ["Ga", 0.863, 0.1881, 0.4775], ["O", 0.7278, 0.51, 0.7357], ["O", 0.8195, 0.953, 0.9131], ["Hf", 0.4154, 0.8701, 0.1907], ["O", 0.7236, 0.4636, 0.1402], ["O", 0.7969, 0.228, 0.3265]]}, "run_times": ["r²SCAN and HSE06 on the channel's crystal in our DFT code (8 atoms): 120 s on 16 vCPUs (Intel Xeon).", "melt, quench and vibrations of the glass with PET-MAD, 6 runs (110 atoms): 1,076 to 1,685 s each on 4 vCPUs (Intel Xeon).", "r²SCAN relaxation of the glass in our DFT code, 6 runs (110 atoms): 216 to 539 s each on 16 vCPUs (AMD EPYC).", "levels of the glass in our DFT code, once with HSE06 and twice with dielectric-dependent PBE0, 6 runs (110 atoms): 463 to 854 s each on 16 vCPUs (AMD EPYC, Intel Xeon).", "melt and quench of the insulator on the channel with PET-MAD, 10 runs (225 atoms): 905 to 1,624 s each on 16 vCPUs (AMD EPYC, Intel Xeon).", "r²SCAN relaxation of the stack in our DFT code, 10 runs (225 atoms): 192 to 429 s each on 16 vCPUs (AMD EPYC, Intel Xeon)."]}